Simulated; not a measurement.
{"formula": "In5GaS7", "space_group": "P2_1/m", "property": "spin–orbit splittings at the band edges", "method": {"name": "r²SCAN with spin–orbit coupling", "program": "dft", "known_error": "In our tests on 11 semiconductors with no atom heavier than tellurium, r²SCAN's split-off energies were typically 5% under the measured ones (in Carrier and Wei, arXiv:cond-mat/0403409), while its gaps are usually too narrow, and its spin splittings have had only one test against measurement (Sakano et al., arXiv:1205.3005)."}, "notes": ["The bands, and so the gap, were made self-consistent with spin–orbit coupling, with no atom moved.", "The crystal has an inversion, which with time reversal keeps every level twofold, so no band's spins are split.", "Coordinates of k are in the reciprocal axes of the conventional cell."], "structure": {"cell": {"a": 9.117, "b": 3.886, "c": 17.179, "beta": 101.75}, "sites": [["In", "2e", 0.0253, 0.25, 0.105], ["In", "2e", 0.0782, 0.25, 0.6308], ["In", "2e", 0.327, 0.25, 0.9683], ["In", "2e", 0.6435, 0.25, 0.4513], ["In", "2e", 0.8145, 0.25, 0.6884], ["Ga", "2e", 0.4663, 0.25, 0.7805], ["S", "2e", 0.1165, 0.25, 0.8461], ["S", "2e", 0.1674, 0.25, 0.5004], ["S", "2e", 0.2453, 0.25, 0.2273], ["S", "2e", 0.5347, 0.25, 0.0916], ["S", "2e", 0.5592, 0.25, 0.5903], ["S", "2e", 0.7407, 0.25, 0.3173], ["S", "2e", 0.8315, 0.25, 0.9685]], "relaxed_in": "r²SCAN", "starting_structure": "a guess, made by putting other elements into another crystal's structure, and relaxing or resizing it with learned potentials"}, "values": {"r²SCAN_gap_without_the_coupling_eV": 0.76, "r²SCAN_gap_with_the_coupling_eV": 0.76, "valence_top_at": "zone-boundary point k = (0, 0, 0.5)", "conduction_bottom_at": "zone-boundary point k = (0, 0, 0.5)", "valence_spin_splitting_meV": 0, "valence_spin_splitting_coefficient_α_eV_Å": 0, "conduction_spin_splitting_meV": 0, "conduction_spin_splitting_coefficient_α_eV_Å": 0}, "ground_state": {"method": "r²SCAN", "program": "dft", "energy_above_hull_meV_per_atom": 67, "magnetic_order": "none"}, "notes_on_the_results": {"notes": ["Without the coupling, neither edge is a threefold level that lies clear of the other bands, so no split-off energy is given.", "The remaining notes are on the crystal's structure and ground state.", "At its size, the gap in r²SCAN is typically 20 to 40% too narrow, by our tests, and can be under half the real one."]}, "run_times": {"this_property": ["r²SCAN+SOC single point with band energies (26 atoms, 24 k-points, with a search for the band edges over many further k-points): 32 s on 16 vCPUs (AMD EPYC)."]}}